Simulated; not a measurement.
{"formula": "ScGaF6", "space_group": "Fm-3m", "property": "Seebeck coefficient against doping and temperature", "of": {"carriers": "holes"}, "method": {"name": "Boltzmann equation at a constant relaxation time, on r²SCAN's bands with spin–orbit coupling", "program": "The DFT code and BoltzTraP2 26.3.1", "known_error": "In our only tests with gaps over 1 eV in r²SCAN, on three oxides and TiCoSb, whose gaps reach 2.2 eV, it fell short of all 14 measured coefficients, typically by a third."}, "notes": ["BoltzTraP2 interpolated the bands from 54 k-points that symmetry leaves distinct, and misses further points near the edges by about 1 meV.", "Each mass is that of one parabolic band with as many holes and the same conductivity or Seebeck coefficient.", "While one sign of carrier conducts, the coefficient depends on how the relaxation time changes with energy, and not on its length. The second set of values has scattering in proportion to the density of states, which in doped crystals missed measurements by more, nearly always falling short, and sometimes had the wrong sign.", "Doping only moves the Fermi level in the static crystal's bands, which is crude at 10²¹ per cm³. Phonon drag and polarons are left out, and whether the crystal can be so doped or so heated isn't calculated.", "The remaining notes are on the crystal's structure and ground state.", "The gap of a halide in r²SCAN is typically 25 to 35% too narrow, by our tests."], "caution": "Some of these results are doubtful; see the notes after them.", "values": {"net_doping_per_cm3": [1e+18, 1e+19, 1e+20, 1e+21], "seebeck_coefficient_microvolt_per_K": {"300 K": [817, 619, 420, 223], "600 K": [869, 671, 473, 274], "900 K": [897, 699, 501, 302]}, "seebeck_coefficient_with_scattering_by_density_of_states_microvolt_per_K": {"300 K": [798, 599, 402, 212], "600 K": [860, 661, 463, 265], "900 K": [887, 689, 490, 291]}, "conductivity_over_relaxation_time_1e18_per_ohm_m_s": {"300 K": [0.0073, 0.073, 0.73, 7.3], "600 K": [0.0069, 0.069, 0.69, 6.8], "900 K": [0.0062, 0.062, 0.62, 6.1]}, "fermi_level_below_the_valence_band_top_eV": {"300 K": [-0.18, -0.12, -0.06, 0.0], "600 K": [-0.41, -0.29, -0.18, -0.05], "900 K": [-0.66, -0.48, -0.3, -0.12]}, "conductivity_mass_in_electron_masses": {"300 K": [3.8, 3.8, 3.8, 3.9], "600 K": [4.1, 4.1, 4.1, 4.1], "900 K": [4.5, 4.5, 4.6, 4.6]}, "seebeck_mass_in_electron_masses": {"300 K": [12, 12, 12, 12], "600 K": [9.2, 9.2, 9.2, 8.9], "900 K": [7.6, 7.6, 7.6, 7.4]}, "highest_power_factor_over_relaxation_time_1e10_W_per_m_K2_s": {"300 K": 36, "600 K": 51, "900 K": 56}, "doping_at_that_power_factor_per_cm3": {"300 K": 1e+21, "600 K": 1e+21, "900 K": 1e+21}, "seebeck_coefficient_at_that_power_factor_microvolt_per_K": {"300 K": 223, "600 K": 274, "900 K": 302}, "gap_of_these_bands_eV": 7.49}, "structure": {"cell": {"a": 7.789}, "sites": [["Sc", "4a", 0, 0, 0], ["Ga", "4b", 0.5, 0.5, 0.5], ["F", "24e", 0.2582, 0, 0]], "relaxed_in": "r²SCAN", "starting_structure": "a calculated one from the Alexandria database"}, "ground_state": {"method": "r²SCAN", "program": "dft", "energy_above_hull_meV_per_atom": 6, "magnetic_order": "none"}, "notes_on_the_results": {"notes": ["The bands have a gap of 7.49 eV, against a gap of 7.50 eV without spin–orbit coupling.", "Within 0.3 eV of their top, the valence bands have maxima at Γ (one valley, shared by 2 bands) and at Γ (one valley, 0.03 eV lower).", "The highest power factor is sought among the dopings of 10¹⁷ to 10²¹ per cm³ that give the coefficient the carriers' own sign, and leave the Fermi level within 0.5 eV of the gap. At 300, 600 and 900 K it is still rising at one of those limits.", "The remaining notes are on the crystal's structure and ground state.", "The crystal lies 6 meV per atom above another structure of this formula, one from our own calculations in space group R-3."]}, "run_times": {"this_property": ["r²SCAN+SOC single point with band energies (8 atoms, 4×4×4 k-mesh, bands at 20 k-points): 12 s on 4 vCPUs (Intel Xeon).", "r²SCAN+SOC single point with band energies (8 atoms, 4×4×4 k-mesh, bands at 62 k-points): 7 s on 16 vCPUs (AMD EPYC).", "BoltzTraP2, band interpolation and Boltzmann transport (8 atoms, 14 bands, 54 irreducible k-points): 10 s on 4 vCPUs (AMD EPYC).", "BoltzTraP2, band interpolation and search for valleys (8 atoms, 14 bands, 54 irreducible k-points): 3 s on 4 vCPUs (AMD EPYC).", "Together these used 3.5 vCPU-minutes."]}}